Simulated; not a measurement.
{"formula": "Sc5HfAu6", "space_group": "Immm", "property": "electric field gradients and quadrupole couplings", "method": {"name": "r²SCAN", "program": "dft", "known_error": "These runs use's own PAW data, which differ from the ground state's."}, "notes": ["The gradients are for atoms at rest. Vzz is the tensor's principal value of largest size. A coupling is the size of eQVzz/h, for the isotope's tabulated quadrupole moment Q (Stone, IAEA, INDC(NDS)-0833, 2021). A site's number counts its element's sites in the structure's order.", "Spin–orbit coupling is left out, which can move the gradients at and beside Hf and Au. In our tests it moved some heavy elements' by next to nothing, and Bi's in Bi₂Se₃ by over half."], "caution": "Some of these results are doubtful; see the notes after them.", "structure": {"cell": {"a": 4.782, "b": 6.852, "c": 14.255}, "sites": [["Sc", "2a", 0, 0, 0], ["Sc", "4i", 0, 0, 0.3256], ["Sc", "4j", 0.5, 0, 0.1609], ["Hf", "2d", 0.5, 0, 0.5], ["Au", "4h", 0, 0.2282, 0.5], ["Au", "8l", 0, 0.2659, 0.1654]], "relaxed_in": "r²SCAN", "starting_structure": "a calculated one from the Alexandria database"}, "values": {"sites": {"Sc1": {"Vzz_1e21_V_per_m2": -1.52, "asymmetry": 0.49, "isotope": "45Sc", "quadrupole_coupling_size_MHz": 8.08, "highest_NQR_line_MHz": 1.69}, "Sc2": {"Vzz_1e21_V_per_m2": -0.75, "asymmetry": 0.17, "isotope": "45Sc", "quadrupole_coupling_size_MHz": 3.99, "highest_NQR_line_MHz": 0.852}, "Sc3": {"Vzz_1e21_V_per_m2": 0.81, "asymmetry": 0.13, "isotope": "45Sc", "quadrupole_coupling_size_MHz": 4.32, "highest_NQR_line_MHz": 0.923}, "Hf": {"Vzz_1e21_V_per_m2": 2.69, "asymmetry": 0.74, "isotope": "177Hf", "quadrupole_coupling_size_MHz": 219, "highest_NQR_line_MHz": 44.2}, "Au1": {"Vzz_1e21_V_per_m2": -6.41, "asymmetry": 0.84, "Vzz_axis": "along b (towards a neighbouring Au)", "isotope": "197Au", "quadrupole_coupling_size_MHz": 84.7, "highest_NQR_line_MHz": 47.1}, "Au2": {"Vzz_1e21_V_per_m2": -4.55, "asymmetry": 0.57, "Vzz_axis": "at 68° to its shortest bond (to Hf)", "isotope": "197Au", "quadrupole_coupling_size_MHz": 60.2, "highest_NQR_line_MHz": 31.7}}}, "ground_state": {"method": "r²SCAN", "program": "dft", "energy_above_hull_meV_per_atom": 29, "magnetic_order": "none"}, "notes_on_the_results": {"notes": ["By Löwdin's projections in the DFT code, Au1's d orbitals hold 9.57 electrons, and dxy + dx²−y² − (dxz + dyz)/2 − dz² is 0.00, with z along the axis of Vzz; Au2's d orbitals hold 9.58 electrons, and dxy + dx²−y² − (dxz + dyz)/2 − dz² is 0.00, with z along the axis of Vzz. These counts move charge from anions to cations, so they compare only between sites with like neighbours, and to about 0.03 electron. A positive imbalance makes Vzz more positive, but uneven p orbitals, which aren't counted, often outweigh it.", "The gradient at Au1 and Au2 is less sure than the known error says. Those of linear gold(I) were 11 to 38% too small, and those of square-planar gold(III) up to 1.9 mm/s off, most of all where the measured one is near zero.", "At Sc1, Sc2, Sc3 and Hf, a coarser mesh of k-points may change the gradient by up to a quarter, or by 0.04 × 10²¹ V/m² where it is small.", "Where the asymmetry is near 1, Vzz's sign and axis say little."]}, "run_times": {"this_property": ["r²SCAN single point with electric field gradients (12 atoms, 960 k-points): 3.4 min on 4 vCPUs (Intel Xeon).", "r²SCAN single point with electric field gradients on a coarser k-mesh as a check (12 atoms, 432 k-points): 2.0 min on 4 vCPUs (Intel Xeon).", "r²SCAN single point (12 atoms, 432 k-points): 17 s on 16 vCPUs (AMD EPYC).", "Together these used 26 vCPU-minutes."]}}